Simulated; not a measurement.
{"formula": "Bi7Ta3O18", "space_group": "C2/m", "property": "Seebeck coefficient against doping and temperature", "of": {"carriers": "electrons"}, "method": {"name": "Boltzmann equation at a constant relaxation time, on r²SCAN's bands with spin–orbit coupling", "program": "The DFT code and BoltzTraP2 26.3.1", "known_error": "In our only tests with gaps over 1 eV in r²SCAN, on three oxides and TiCoSb, whose gaps reach 2.2 eV, it fell short of all 14 measured coefficients, typically by a third. Our checks add no k-points between the lines that a note describes, so a value can occasionally be off by several times what they show, above all where many bands cross near an edge, as in a supercell."}, "notes": ["Each mass is that of one parabolic band with as many electrons and the same conductivity or Seebeck coefficient.", "The values without an axis are for grains of all orientations side by side. In so low a symmetry the axes are the conductivity's principal ones, which are found anew at each doping and temperature.", "While one sign of carrier conducts, the coefficient depends on how the relaxation time changes with energy, and not on its length. The second set of values has scattering in proportion to the density of states, which in doped crystals missed measurements by more, nearly always falling short, and sometimes had the wrong sign.", "The highest power factor is sought among the dopings of 10¹⁷ to 10²¹ per cm³ that give the coefficient the carriers' own sign, and leave the Fermi level within 0.5 eV of the gap.", "Doping only moves the Fermi level in the static crystal's bands, which is crude at 10²¹ per cm³. Phonon drag and polarons are left out, and whether the crystal can be so doped or so heated isn't calculated.", "The remaining notes are on the crystal's structure and ground state.", "With spin–orbit coupling a gap in r²SCAN is usually too narrow, so it needn't be nearer the real one than the gap without."], "caution": "The crystal's structure or ground state is in some doubt; see the notes after the results.", "values": {"net_doping_per_cm3": [1e+18, 1e+19, 1e+20, 1e+21], "seebeck_coefficient_microvolt_per_K": {"300 K": [-607, -409, -217, -46], "600 K": [-677, -479, -281, -86], "900 K": [-714, -516, -318, -122]}, "seebeck_coefficient_with_scattering_by_density_of_states_microvolt_per_K": {"300 K": [-542, -344, -154, -12], "600 K": [-632, -434, -238, -60], "900 K": [-681, -483, -285, -96]}, "seebeck_coefficient_by_axis_microvolt_per_K": {"best conducting": {"300 K": [-600, -403, -211, -40], "600 K": [-670, -472, -274, -76], "900 K": [-704, -505, -307, -106]}, "second": {"300 K": [-612, -414, -223, -52], "600 K": [-680, -481, -284, -88], "900 K": [-714, -515, -317, -119]}, "third": {"300 K": [-622, -424, -229, -53], "600 K": [-692, -494, -296, -107], "900 K": [-742, -543, -346, -159]}}, "conductivity_over_relaxation_time_1e18_per_ohm_m_s": {"300 K": [0.014, 0.14, 1.3, 7.4], "600 K": [0.0081, 0.081, 0.77, 5.2], "900 K": [0.0054, 0.054, 0.53, 3.9]}, "conductivity_over_relaxation_time_by_axis_1e18_per_ohm_m_s": {"best conducting": {"300 K": [0.025, 0.25, 2.3, 12], "600 K": [0.013, 0.13, 1.3, 8.2], "900 K": [0.0086, 0.085, 0.83, 5.9]}, "second": {"300 K": [0.011, 0.11, 0.98, 5.7], "600 K": [0.0062, 0.062, 0.59, 4.1], "900 K": [0.0042, 0.042, 0.41, 3.1]}, "third": {"300 K": [0.0077, 0.076, 0.74, 4.6], "600 K": [0.0048, 0.048, 0.46, 3.4], "900 K": [0.0036, 0.035, 0.35, 2.8]}}, "fermi_level_above_the_conduction_band_bottom_eV": {"300 K": [-0.12, -0.06, 0.0, 0.09], "600 K": [-0.31, -0.2, -0.07, 0.07], "900 K": [-0.52, -0.34, -0.16, 0.04]}, "conductivity_mass_in_electron_masses": {"300 K": [2.0, 2.0, 2.1, 3.8], "600 K": [3.5, 3.5, 3.6, 5.4], "900 K": [5.2, 5.2, 5.4, 7.1]}, "seebeck_mass_in_electron_masses": {"300 K": [2.4, 2.4, 2.4, 1.5], "600 K": [2.1, 2.1, 2.0, 1.5], "900 K": [1.8, 1.8, 1.8, 1.5]}, "highest_power_factor_over_relaxation_time_1e10_W_per_m_K2_s": {"300 K": 6.6, "600 K": 7.5, "900 K": 7.6}, "doping_at_that_power_factor_per_cm3": {"300 K": 2e+20, "600 K": 3e+20, "900 K": 4e+20}, "seebeck_coefficient_at_that_power_factor_microvolt_per_K": {"300 K": -175, "600 K": -193, "900 K": -196}, "gap_of_these_bands_eV": 2.55}, "structure": {"cell": {"a": 32.29, "b": 7.612, "c": 6.66, "beta": 93.68}, "sites": [["Bi", "4i", 0.0514, 0, 0.1481], ["Bi", "4i", 0.1467, 0, 0.8189], ["Bi", "4i", 0.2482, 0, 0.5236], ["Bi", "4i", 0.3387, 0, 0.1873], ["Bi", "4i", 0.4441, 0, 0.9041], ["Bi", "8j", 0.1454, 0.2476, 0.3386], ["Ta", "4e", 0.25, 0.25, 0], ["Ta", "8j", 0.0563, 0.2498, 0.6154], ["O", "4h", 0, 0.2228, 0.5], ["O", "4i", 0.0686, 0, 0.5549], ["O", "4i", 0.1159, 0, 0.1639], ["O", "4i", 0.1689, 0, 0.5078], ["O", "4i", 0.2652, 0, 0.9594], ["O", "4i", 0.3169, 0, 0.5115], ["O", "4i", 0.3811, 0, 0.9289], ["O", "4i", 0.4516, 0, 0.3316], ["O", "8j", 0.0515, 0.1981, 0.8923], ["O", "8j", 0.0719, 0.2887, 0.3142], ["O", "8j", 0.1191, 0.2904, 0.642], ["O", "8j", 0.1902, 0.2038, 0.921], ["O", "8j", 0.2396, 0.2012, 0.2851]], "relaxed_in": "r²SCAN", "starting_structure": "a calculated one from the Materials Project"}, "ground_state": {"method": "r²SCAN", "program": "dft", "energy_above_hull_meV_per_atom": 4, "magnetic_order": "none"}, "notes_on_the_results": {"notes": ["The bands have a gap of 2.55 eV, against a gap of 2.86 eV without spin–orbit coupling.", "The sums count the calculated bands' states within 1.2 eV of the band edges, with BoltzTraP2's limit on the Fermi function's argument (fd._FD_XMAX) set to 60. For the second set, our script finds the mean squared velocity at each energy in bins of 0.005 meV, on up to eight randomly shifted k-meshes.", "BoltzTraP2 interpolated the bands from 373 k-points that symmetry leaves distinct, and misses further points near the edges by about 1 meV. The crystal's lattice planes lie up to 16.1 Å apart, so each k-point near a band edge was put on a line of 16 across the zone, at right angles to those planes. As a check, the sums were repeated with lines of half as many, and with a Fourier series that is smoother from one line to the next, each time with other random shifts. That changes the given tables of Seebeck coefficients and conductivities by 2% or less, with a coefficient's size taken as at least 86 μV/K and at most 500.", "The remaining notes are on the crystal's structure and ground state.", "The ground state's band edges weren't searched for again with spin–orbit coupling, so its gap with that may be too wide.", "Without spin–orbit coupling, a wide gap in r²SCAN of an oxide of Bi is typically within about 10% of the measured edge of absorption."]}, "run_times": {"this_property": ["r²SCAN+SOC single point with band energies, 3 runs (56 atoms, 12 k-points): from 85 s (bands at 16 k-points) to 3.0 min (bands at 49 k-points) on 16 vCPUs (AMD EPYC), summing to 7.2 min.", "r²SCAN+SOC single point with band energies, 4 runs (56 atoms, 12 k-points): from 3.9 min to 5.3 min (both of those: bands at 74 k-points) on 16 vCPUs (Intel Xeon), summing to 19 min.", "BoltzTraP2, band interpolation and Boltzmann transport, 3 runs (56 atoms, 28 bands): from 18 s (191 irreducible k-points) to 33 s (373 irreducible k-points) on 4 vCPUs (AMD EPYC), summing to 81 s.", "Together these used 7.0 vCPU-hours."]}}